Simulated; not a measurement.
{"material": "amorphous GeSe₄", "nominal_atomic_percent": {"Ge": 20.0, "Se": 80.0}, "how_its_cells_were_made": "A learned potential (a NEP) cooled 6 melts of about 100 atoms (starting temperature 1200 K) at 0.7 K/ps, under 0.3 GPa, and another, PET-MAD, annealed them. VASP, in r²SCAN+rVV10 without spin, then relaxed each glass's atoms and volume at 0 K. The melts were cooled under a load, which was chosen to bring six trial glasses near their measured densities. So fast a quench leaves more disorder than a real glass has, and the composition may really crystallise or unmix.", "cell": "Number 2 of 6. One cell's values scatter about the glass's.", "atoms_in_the_cell": {"Ge": 20, "Se": 80}, "structure": {"method": "A learned potential's quench, last relaxed in r²SCAN+rVV10 by our DFT code.", "cubic_cell_side_angstrom": 14.579, "positions_angstrom": {"Ge": [[12.27, 2.66, 0.5], [1.32, 12.59, 4.54], [9.68, 4.78, 13.59], [13.18, 8.94, 9.33], [2.65, 12.68, 10.55], [4.44, 4.83, 2.08], [8.86, 14.05, 6.68], [1.42, 7.58, 8.12], [3.02, 4.43, 8.34], [1.19, 9.09, 3.22], [2.55, 6.23, 5.09], [0.06, 0.81, 2.44], [4.51, 5.89, 13.03], [10.74, 9.12, 11.72], [7.67, 3.67, 3.33], [9.34, 5.8, 4.79], [3.39, 12.15, 13.45], [8.9, 1.62, 0.54], [7.85, 6.84, 11.49], [3.43, 11.5, 1.9]], "Se": [[12.71, 7.89, 1.61], [8.98, 11.66, 7.09], [9.22, 7.84, 6.02], [11.92, 10.66, 10.3], [6.95, 14.43, 5.28], [2.49, 3.17, 11.65], [4.28, 10.63, 8.09], [14.01, 6.55, 7.25], [9.16, 8.29, 10.14], [8.76, 6.97, 13.68], [8.7, 12.27, 10.61], [12.17, 13.16, 7.23], [5.34, 4.63, 7.88], [5.5, 6.32, 0.56], [6.85, 11.05, 3.62], [3.24, 10.64, 11.64], [12.93, 6.81, 10.38], [3.2, 14.22, 12.28], [14.39, 2.83, 14.05], [1.46, 13.92, 6.52], [1.62, 12.08, 0.46], [7.32, 14.5, 0.21], [11.56, 3.83, 8.04], [6.25, 1.09, 8.76], [12.4, 7.63, 12.52], [6.37, 10.02, 9.17], [2.7, 2.34, 9.48], [1.51, 1.95, 3.96], [10.88, 1.22, 13.85], [9.28, 1.96, 2.86], [9.62, 10.38, 13.42], [11.72, 5.42, 4.7], [6.91, 8.18, 6.0], [12.54, 1.88, 2.7], [11.36, 8.58, 3.42], [11.48, 4.88, 0.54], [14.11, 13.18, 3.13], [12.68, 1.18, 9.82], [0.91, 9.57, 9.25], [5.41, 2.44, 7.03], [11.03, 0.1, 5.83], [6.31, 7.88, 8.25], [3.47, 9.24, 2.59], [8.01, 4.6, 10.65], [12.65, 8.49, 7.06], [11.18, 11.27, 6.3], [13.59, 3.31, 9.02], [14.35, 9.53, 1.31], [1.78, 4.31, 6.3], [6.51, 13.15, 11.49], [5.61, 2.8, 2.56], [0.3, 12.79, 10.09], [10.23, 4.3, 11.33], [10.4, 10.62, 2.79], [2.3, 4.16, 1.34], [3.12, 8.0, 6.52], [4.67, 6.1, 4.08], [3.51, 13.0, 3.72], [8.24, 10.31, 1.9], [4.67, 3.54, 12.49], [7.79, 3.54, 14.28], [2.19, 6.08, 9.79], [7.06, 0.55, 12.47], [7.67, 13.32, 3.38], [10.22, 13.54, 11.6], [0.63, 10.4, 5.14], [0.67, 6.81, 3.74], [8.12, 3.97, 5.67], [14.1, 0.12, 11.28], [11.79, 3.32, 5.73], [10.9, 12.25, 13.66], [2.2, 6.5, 13.01], [4.03, 12.86, 8.57], [1.71, 6.36, 0.73], [5.56, 7.49, 11.56], [8.57, 1.03, 8.49], [5.21, 11.77, 0.35], [0.7, 0.74, 0.14], [0.22, 1.18, 5.78], [8.26, 5.87, 2.65]]}}, "density": {"method": "The volume that VASP's r²SCAN+rVV10 gave after the learned potential's quench.", "known_error": "It was about 4% under the measured density in 32 chalcogenide glasses and films.", "g_per_cm3": 4.16}, "thermal_conductivity": {"method": "Calculated by the harmonic theory of Allen and Feldman, in r²SCAN+rVV10 without spin, by our plane-wave PAW DFT code. That relaxed the cell's atoms again at its volume, to 0.003 eV/Å, and found its force constants by perturbation theory, at 300 eV and Γ. They were interpolated to 4×4×4 wavevectors, with the long-ranged forces of the Born charges. A mode's diffusivity sums its couplings to the others by the heat flux, and we gave that sum's delta function a Gaussian's standard deviation of 0.38 meV, which is four spacings of the lower half of the modes. The modes have Bose–Einstein statistics, and the structure is frozen at every temperature. Anharmonicity, the long free paths of sound waves, any electrons' heat and a film's interfaces are left out.", "known_error": "It usually reads low, and it failed its check on changes. For about 35 chalcogenide glasses and films at room temperature, it gave a median of about 0.75 of the measured value, and 0.6 to 1.15 for eight in ten. Most bulk selenides read about 0.7, as did Ge₂Sb₂Te₅, the best-measured film, while one laboratory's films and two Te-rich glasses mostly read high. It followed the changes among bulk Ge–Ga–Se glasses, but among like tellurides it did worse than assuming none. Other temperatures are unchecked, and many such glasses soften or crystallise below 600 K.", "at_300_k_w_per_m_k": 0.133, "along_x_y_and_z_at_300_k_w_per_m_k": [0.129, 0.128, 0.143], "by_temperature_w_per_m_k": {"100 K": 0.12, "150 K": 0.127, "200 K": 0.13, "250 K": 0.132, "300 K": 0.133, "400 K": 0.134, "500 K": 0.135, "600 K": 0.135}}, "dielectric_response": {"method": "Perturbation theory in r²SCAN+rVV10 by our DFT code, on one shifted k-point, with the ions' part from the harmonic modes at Γ. One soft mode can dominate that part in a cell.", "known_error": "These weren't checked against measurements, and defect levels in a quenched cell's gap can inflate them. In 99 chalcogenide cells the electronic constant was a median 6% above that of a method in VASP, and the static one 9%.", "electronic_dielectric_constant": 6.2, "static_dielectric_constant": 7.66, "mean_born_charges_e": {"Ge": 2.36, "Se": -0.59}}, "run_times": ["r²SCAN+rVV10 relaxation, perturbation theory with a field and Allen–Feldman sums in our DFT code (100 atoms): 1,316 s on 16 vCPUs (AMD EPYC)."]}